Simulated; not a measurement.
{"formula": "Rh2Se", "space_group": "Cmcm", "property": "one free layer's structure and bands, and the energy to peel it off the crystal", "method": {"name": "r²SCAN+rVV10", "program": "dft", "known_error": "In our tests its exfoliation energies lay within the wide scatter of measurements for three crystals and 35% under the one measurement for a fourth, and of gapless layers only graphene has been compared, whose work function it put 0.3 eV too low."}, "notes": ["The layer's values leave out spin–orbit coupling.", "The shortest contact between the crystal's layers is Se–Se.", "The layer was relaxed with about 14 Å of vacuum between its images, keeping its symmetry, and wasn't tested for distortions or unstable vibrations. Its cell is converged to about 0.3% by its stress, with any steps made between relaxations in fixed cells.", "The space group and the ground state are the bulk crystal's, as are the sizes of the errors in the later notes, though their warnings about the method hold for the layer too."], "values": {"exfoliation_energy_meV_per_Å2": 28.7, "exfoliation_energy_meV_per_atom": 70, "layer_band_gap_eV": 0.0, "layer_states_at_fermi_level_per_eV_per_atom": 0.47, "layer_work_function_eV": 4.68, "layer_magnetic_order": "none", "layer_thickness_between_outermost_nuclei_Å": 4.9, "layer_strain_when_freed_percent": {"least": -0.2, "greatest": -0.1}, "layer_spacing_in_the_crystal_Å": 7.38, "shortest_contact_between_layers_Å": 3.68}, "structure": {"free_layer": {"layer_group_in_its_standard_setting": "pmma", "cell": {"a": 3.706, "b": 3.946, "gamma": 90.0}, "columns": ["element", "x", "y", "height_Å"], "atoms": [["Rh", 0.5, 0.25, -1.035], ["Rh", 0.0, 0.75, -0.892], ["Rh", 0.0, 0.25, 0.892], ["Rh", 0.5, 0.75, 1.035], ["Se", 0.5, 0.75, -2.452], ["Se", 0.5, 0.25, 2.452]], "relaxed_in": "r²SCAN+rVV10"}, "bulk_crystal": {"cell": {"a": 3.713, "b": 14.761, "c": 3.949}, "sites": [["Rh", "4c", 0, 0.0605, 0.25], ["Rh", "4c", 0, 0.4299, 0.25], ["Se", "4c", 0, 0.6657, 0.25]], "relaxed_in": "r²SCAN+rVV10", "starting_structure": "a calculated one from the Alexandria database"}}, "ground_state": {"method": "r²SCAN+rVV10", "program": "dft", "energy_above_hull_meV_per_atom": 73, "magnetic_order": "none"}, "run_times": {"this_property": ["r²SCAN+rVV10 single point, 5 runs (6 atoms): from 13 s (210 k-points, spin-polarised, cell with vacuum) to 24 s (1,890 k-points) on 16 vCPUs (AMD EPYC), summing to 86 s.", "r²SCAN+rVV10 single point, 2 runs (6 atoms, 210 k-points, cell with vacuum): 21 to 23 s each on 4 vCPUs (AMD EPYC).", "r²SCAN+rVV10 relaxation in a fixed cell, 4 runs (6 atoms, 210 k-points, cell with vacuum): from 12 s (3 steps) to 13 s (4 steps) on 16 vCPUs (AMD EPYC), summing to 49 s.", "r²SCAN+rVV10 single point with band energies (6 atoms, 210 k-points, bands at 180 k-points, cell with vacuum): 13 s on 16 vCPUs (AMD EPYC).", "Together these used 42 vCPU-minutes."]}}